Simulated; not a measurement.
{"formula": "Ga2O3", "space_group": "R-3c", "property": "a dopant's or impurity's charge states, levels and formation energy", "of": {"defect": "S on O's site"}, "series": ["Guests on O's site in Ga2O3 (R-3c)", "S on O's site in different crystals"], "results": {"r²SCAN": {"method": {"name": "r²SCAN supercell at one k-point, searched from several starting structures in PBEsol, corrected for its size, and set against HSE06's band edges, with the energies of the states that are stable or nearly so from a larger supercell of 190 atoms", "program": "VASP 6.6.1 for the supercells and the alignment of the band edges, and our DFT code for the host's permittivities, gap in HSE06 and competing phases, with our own scripts for the search, the relaxations and the size correction", "known_error": "As it's run here, against 16 measured levels of s and p elements on a site (12 in Si or Ge), this method was 0.09 eV off on average, or 7% of the gap (34% at worst), where guessing mid-gap is 31% off. That passed our mark. It gave no value for 2 more. The tests of the method as it's run here weren't blind: the calculation, and our rules for which values count, were refined after results on those cases had been seen, though nothing was fitted to them. Formation energies were checked only for 8 interstitial 3d metals in Si, and were 0.43 eV (16%) from measured ones on average, and mostly too low.", "formation_energies": "They are VASP's, all lowered by 0.17 eV, which is our DFT code's difference from it on single points at a charge of 0, each with its own elements. That is because VASP's PAW files here are lighter. At a charge of +6 the shifted energy still lies about 0.24 eV above our DFT code's."}, "values": {"host_band_gap_in_HSE06_eV": 4.64, "stable_charges": [6, 5, 4, 0], "further_charges_may_be_stable": true, "transition_levels": [{"charges": "+6/+5", "above_valence_band_eV": 1.1, "below_conduction_band_eV": 3.54}, {"charges": "+5/+4", "above_valence_band_eV": 1.51, "below_conduction_band_eV": 3.12}, {"charges": "+4/0", "above_valence_band_eV": 1.86, "below_conduction_band_eV": 2.78}], "formation_energy_with_fermi_level_at_valence_band_top_eV": {"+6": -7.46, "+5": -6.36, "+4": -4.85, "+2": -0.85, "+1": 1.15, "0": 2.59}, "formation_energy_with_fermi_level_in_mid_gap_eV": 2.59, "growth_for_these_energies": {"favours_the_defect": "most", "chemical_potentials_from_elements_at_0_K_eV": {"S": 0.0, "O": -2.1}, "in_equilibrium_with": ["solid Ga₂S₃ from the Materials Project"]}, "unpaired_electrons": {"+6": 0, "+5": 1, "+4": 0, "0": 0}}, "bader_charges": {"method": "Bader's partition of r²SCAN's density in our DFT code, on VASP's structures and spins, in units of e. They are usually much smaller than formal charges.", "by_the_cell's_charge": {"+6": {"guest": 2.6, "atom_that_it_replaces": -1.34, "nearest_neighbours": [{"element": "O", "count": 3, "mean_charge": -1.33, "in_the_perfect_crystal": -1.34}]}, "+5": {"guest": 1.85, "atom_that_it_replaces": -1.34, "nearest_neighbours": [{"element": "O", "count": 2, "mean_charge": -1.3, "in_the_perfect_crystal": -1.34}]}, "+4": {"guest": 1.21, "atom_that_it_replaces": -1.34, "nearest_neighbours": [{"element": "O", "count": 2, "mean_charge": -1.27, "in_the_perfect_crystal": -1.34}]}, "0": {"guest": -0.99, "atom_that_it_replaces": -1.34, "nearest_neighbours": [{"element": "Ga", "count": 4, "mean_charge": 1.92, "in_the_perfect_crystal": 2.01}]}}}, "second_code": {"method": "Our DFT code repeated the stable states in r²SCAN as single points on VASP's structures and spins, with its own PAW files and its own energies of the elements. It then searched each for a lower electronic state, with the spin free and the atoms held. The structures, the band edges, any change in a larger supercell and any hydrogen-like estimate are taken from the first calculation, so those aren't checked.", "levels_above_valence_band": {"(+6/+5)": {"VASP_eV": 1.1, "dft_eV": 1.2, "difference_as_percent_of_the_gap": 2.3}, "(+5/+4)": {"VASP_eV": 1.51, "dft_eV": 1.5, "difference_as_percent_of_the_gap": -0.3}, "(+4/0)": {"VASP_eV": 1.86, "dft_eV": 1.9, "difference_as_percent_of_the_gap": 0.8}}, "formation_energy_from_the_elements_in_mid_gap": {"VASP_eV": 4.86, "dft_eV": 4.69, "difference_as_percent": -3.6}, "search_by_charge": {"+6": "It found no state more than 0.05 eV lower.", "+5": "It found no state more than 0.05 eV lower.", "+4": "It found no state more than 0.05 eV lower.", "0": "It found no state more than 0.05 eV lower."}}, "g0w0": {"method": "Our DFT code ran G₀W₀ from r²SCAN, without spin–orbit coupling, on the host's own cell, with a k-mesh of 3×3×3, and on the defect's closed shells, with the supercell's 80 sites and one k-point. A closed shell's quasiparticle gives the level with the atoms held, and our own code corrects that for the cell's size, taking its charge as a point. VASP's energy of the relaxation that follows is added where an electron leaves, and subtracted where one arrives. A level that takes several electrons at once is the mean of its steps. These levels weren't converged in the cell's size or checked against measurements, and a d or f level can depend strongly on the functional from which G₀W₀ starts.", "host's_gap_eV": 5.32, "levels": {"(+6/+5)": {"r²SCAN's_level_as_percent_of_HSE06's_gap": 24, "G₀W₀'s_level_above_its_valence_band_eV": 1.44, "as_percent_of_its_gap": 27, "steps": [{"from_charge": 6, "to_charge": 5, "G₀W₀'s_level_with_the_atoms_held_eV": 4.28, "r²SCAN's_relaxation_energy_eV": 2.81, "change_in_a_larger_supercell_eV": -0.03}]}, "(+5/+4)": {"r²SCAN's_level_as_percent_of_HSE06's_gap": 33, "G₀W₀'s_level_above_its_valence_band_eV": 1.48, "as_percent_of_its_gap": 28, "steps": [{"from_charge": 4, "to_charge": 5, "G₀W₀'s_level_with_the_atoms_held_eV": -0.03, "r²SCAN's_relaxation_energy_eV": 1.59, "change_in_a_larger_supercell_eV": -0.08}]}, "(+4/0)": {"r²SCAN's_level_as_percent_of_HSE06's_gap": 40, "G₀W₀'s_level_above_its_valence_band_eV": 1.95, "as_percent_of_its_gap": 37, "steps": [{"from_charge": 4, "to_charge": 3, "G₀W₀'s_level_with_the_atoms_held_eV": 4.86, "r²SCAN's_relaxation_energy_eV": 1.39, "change_in_a_larger_supercell_eV": 0.11}, {"from_charge": 2, "to_charge": 3, "G₀W₀'s_level_with_the_atoms_held_eV": -0.16, "r²SCAN's_relaxation_energy_eV": 0.75, "change_in_a_larger_supercell_eV": -0.04}, {"from_charge": 2, "to_charge": 1, "G₀W₀'s_level_with_the_atoms_held_eV": 4.92, "r²SCAN's_relaxation_energy_eV": 2.53, "change_in_a_larger_supercell_eV": -0.03}, {"from_charge": 0, "to_charge": 1, "G₀W₀'s_level_with_the_atoms_held_eV": 0.61, "r²SCAN's_relaxation_energy_eV": 0.76, "change_in_a_larger_supercell_eV": -0.04}]}}}}, "HSE06": {"method": {"name": "HSE06 supercell at one k-point, with the atoms relaxed from where r²SCAN left them after a search in PBEsol, and corrected for its size, with r²SCAN's changes of energy in a larger supercell of 190 atoms", "program": "Our DFT code, after the semilocal runs in VASP 6.6.1, with our own scripts for the search, the relaxations and the size correction", "known_error": "As it's run here, against 18 measured levels of s and p elements on a site (13 in Si or Ge), this method was 0.08 eV off on average, or 9% of the gap (36% at worst), and mostly too high, where guessing mid-gap is 32% off. That passed our mark. The tests of the method as it's run here weren't blind: the calculation, and our rules for which values count, were refined after results on those cases had been seen, though nothing was fitted to them."}, "values": {"host_band_gap_eV": 4.64, "stable_charges": [6, 5, 4, 0], "further_charges_may_be_stable": true, "transition_levels": [{"charges": "+6/+5", "above_valence_band_eV": 1.4, "below_conduction_band_eV": 3.24}, {"charges": "+5/+4", "above_valence_band_eV": 1.44, "below_conduction_band_eV": 3.2}, {"charges": "+4/0", "above_valence_band_eV": 1.94, "below_conduction_band_eV": 2.7}], "capture_of_a_carrier": {"charge_before": 5, "captures": "electron", "zero_phonon_line_eV": 3.2, "relaxation_energy_eV": 1.25, "mean_phonon_energy_meV": 76, "huang_rhys_factor": null, "classical_barrier_to_nonradiative_capture_eV": 0.76, "emission_peak_if_radiative_eV": 1.95, "emission_width_at_300_K_eV": 0.76}}}, "DD-RSH-CAM": {"method": {"name": "DD-RSH-CAM supercell at one k-point, with the atoms relaxed from where r²SCAN left them after a search in PBEsol, and corrected for its size, with r²SCAN's changes of energy in a larger supercell of 190 atoms", "program": "Our DFT code, after the semilocal runs in VASP 6.6.1, with our own scripts for the search, the relaxations and the size correction", "known_error": "As it's run here, against 16 measured levels of s and p elements on a site (13 in Si or Ge), this method was 0.10 eV off on average, or 10% of the gap (42% at worst), and mostly too high, where guessing mid-gap is 31% off. That passed our mark. It gave no value for 2 more. The tests of the method as it's run here weren't blind: the calculation, and our rules for which values count, were refined after results on those cases had been seen, though nothing was fitted to them."}, "values": {"host_band_gap_eV": 5.89, "stable_charges": [6, 4, 0], "further_charges_may_be_stable": true, "transition_levels": [{"charges": "+6/+4", "above_valence_band_eV": 2.33, "below_conduction_band_eV": 3.56}, {"charges": "+4/0", "above_valence_band_eV": 2.87, "below_conduction_band_eV": 3.02}]}}}, "formation_energy_from_the_elements_in_mid_gap": {"about": "The guest comes from its element at 0 K, and any atom that it replaces returns to its own, so no compound limits their chemical potentials. The Fermi level is in the middle of HSE06's gap, and each method has its own lowest charge there. The elements have r²SCAN's structures and magnetic orders in each method, but for weak moments and moves worth under 0.05 eV, and any change that r²SCAN found in a larger supercell is added in each. Unless it's noted otherwise, the r²SCAN and rev-vdW-DF2 values are VASP's, shifted by our DFT code's difference from it on single points in r²SCAN. The HSE06 value comes from the same code and supercells as its levels, with no dispersion forces. The rev-vdW-DF2 value comes from single points in VASP on r²SCAN's structures and spins, at each charge within 0.5 eV of the lowest in r²SCAN. HSE06's and rev-vdW-DF2's formation energies haven't been checked against measurements.", "r²SCAN": {"program": "VASP, shifted towards our DFT code", "charge": 0, "energy_eV": 4.69}, "HSE06": {"program": "our DFT code", "charge": 0, "energy_eV": 4.48, "by_charge_with_fermi_level_at_valence_band_top_eV": {"+6": -6.12, "+5": -4.72, "+4": -3.29, "0": 4.48}}, "rev-vdW-DF2": {"program": "VASP, shifted towards our DFT code", "charge": 0, "energy_eV": 4.7}, "agreement": {"on_the_sign": "they agree", "spread_eV": 0.22, "spread_as_percent_of_the_mean_size": 5}}, "explaining_quantities": {"about": "These are for the first supercell, and the charges that came out stable, except those whose energy is only an estimate. Each functional relaxes from the last one's structure, and stops once it's predicted to gain under 8 meV more (16 in r²SCAN, after its first step), so distances may be a few hundredths of an Å off its own minimum, or still the last one's. One k-point can split bonds that should be equal, by as much as 6% for a soft centre in a narrow gap, and so a splitting of that size doesn't show a real distortion. A guest's move off its site may be false too. Orbitals are Kohn–Sham ones at the supercell's one k-point, which misses the band edges, and count from that functional's own valence-band top with no correction for the cell's charge, so they aren't transition levels. The nearest atoms needn't all be bonded.", "host_band_edges_on_r²SCAN's_structure_with_the_mean_potentials_aligned": {"r²SCAN": {"valence_band_top_eV": 0.0, "conduction_band_bottom_eV": 3.54}, "HSE06": {"valence_band_top_eV": -0.8, "conduction_band_bottom_eV": 3.83}}, "host_static_permittivity_in_r²SCAN_principal_values": [12.3, 12.3, 18.1], "r²SCAN": {"moments_and_shares": "within VASP's atomic spheres", "nearest_atoms_of_the_replaced_atom_Å": {"Ga": [1.93, 1.93, 2.07, 2.07]}, "by_charge": {"+6": {"nearest_atoms_Å": {"O": [1.53, 1.53, 1.59, 2.77]}, "guest_off_its_site_Å": 1.37, "largest_move_of_a_host_atom_Å": 1.55, "the_cell's_moment_μB": 0, "highest_filled_orbital": {"eV": -0.06, "percent_on_the_guest": 6}, "lowest_empty_orbital": {"eV": 4.08, "percent_on_the_guest": 8}}, "+5": {"nearest_atoms_Å": {"O": [1.53, 1.54, 2.71]}, "guest_off_its_site_Å": 1.45, "largest_move_of_a_host_atom_Å": 1.52, "the_cell's_moment_μB": 1, "moment_on_the_guest_μB": 0.38, "highest_filled_orbital": {"eV": 0.82, "percent_on_the_guest": 39}, "lowest_empty_orbital": {"eV": 2.39, "percent_on_the_guest": 48}}, "+4": {"nearest_atoms_Å": {"O": [1.6, 1.61, 2.84], "Ga": [2.33]}, "guest_off_its_site_Å": 1.41, "largest_move_of_a_host_atom_Å": 1.37, "the_cell's_moment_μB": 0, "highest_filled_orbital": {"eV": 1.06, "percent_on_the_guest": 34}, "lowest_empty_orbital": {"eV": 4.12, "percent_on_the_guest": 9}}, "0": {"nearest_atoms_Å": {"Ga": [2.15, 2.15, 2.24, 2.24]}, "guest_off_its_site_Å": 0.09, "largest_move_of_a_host_atom_Å": 0.27, "the_cell's_moment_μB": 0, "highest_filled_orbital": {"eV": 0.57, "percent_on_the_guest": 36}, "lowest_empty_orbital": {"eV": 4.82, "percent_on_the_guest": 1}}}}, "HSE06": {"moments_and_shares": "Hirshfeld's and Voronoi's, in our DFT code", "nearest_atoms_of_the_replaced_atom_Å": {"Ga": [1.93, 1.93, 2.07, 2.07]}, "by_charge": {"+6": {"nearest_atoms_Å": {"O": [1.53, 1.53, 1.57, 2.78]}, "guest_off_its_site_Å": 1.39, "largest_move_of_a_host_atom_Å": 1.55, "the_cell's_moment_μB": 0, "highest_filled_orbital": {"eV": 0.08, "percent_on_the_guest": 17}, "lowest_empty_orbital": {"eV": 5.29, "percent_on_the_guest": 6}}, "+5": {"nearest_atoms_Å": {"O": [1.52, 1.53, 2.75, 2.76]}, "guest_off_its_site_Å": 1.47, "largest_move_of_a_host_atom_Å": 1.51, "the_cell's_moment_μB": 1, "moment_on_the_guest_μB": 0.51, "highest_filled_orbital": {"eV": 1.03, "percent_on_the_guest": 44}, "lowest_empty_orbital": {"eV": 3.55, "percent_on_the_guest": 50}}, "+4": {"nearest_atoms_Å": {"O": [1.59, 1.6, 2.86], "Ga": [2.33]}, "guest_off_its_site_Å": 1.44, "largest_move_of_a_host_atom_Å": 1.38, "the_cell's_moment_μB": 0, "highest_filled_orbital": {"eV": 1.26, "percent_on_the_guest": 39}, "lowest_empty_orbital": {"eV": 5.35, "percent_on_the_guest": 12}}, "0": {"nearest_atoms_Å": {"Ga": [2.16, 2.16, 2.26, 2.26]}, "guest_off_its_site_Å": 0.1, "largest_move_of_a_host_atom_Å": 0.29, "the_cell's_moment_μB": 0, "highest_filled_orbital": {"eV": 0.82, "percent_on_the_guest": 45}, "lowest_empty_orbital": {"eV": 5.94, "percent_on_the_guest": 1}}}}, "DD-RSH-CAM": {"moments_and_shares": "Hirshfeld's and Voronoi's, in our DFT code", "nearest_atoms_of_the_replaced_atom_Å": {"Ga": [1.93, 1.93, 2.07, 2.07]}, "by_charge": {"+6": {"nearest_atoms_Å": {"O": [1.51, 1.52, 1.55, 2.81]}, "guest_off_its_site_Å": 1.41, "largest_move_of_a_host_atom_Å": 1.55, "the_cell's_moment_μB": 0, "highest_filled_orbital": {"eV": 0.23, "percent_on_the_guest": 24}, "lowest_empty_orbital": {"eV": 6.61, "percent_on_the_guest": 4}}, "+4": {"nearest_atoms_Å": {"O": [1.58, 1.58], "Ga": [2.31, 2.86]}, "guest_off_its_site_Å": 1.49, "largest_move_of_a_host_atom_Å": 1.4, "the_cell's_moment_μB": 0, "highest_filled_orbital": {"eV": 1.42, "percent_on_the_guest": 41}, "lowest_empty_orbital": {"eV": 6.68, "percent_on_the_guest": 12}}, "0": {"nearest_atoms_Å": {"Ga": [2.17, 2.17, 2.27, 2.27]}, "guest_off_its_site_Å": 0.1, "largest_move_of_a_host_atom_Å": 0.29, "the_cell's_moment_μB": 0, "highest_filled_orbital": {"eV": 1.05, "percent_on_the_guest": 49}, "lowest_empty_orbital": {"eV": 7.27, "percent_on_the_guest": 1}}}}}, "structure": {"host": {"relaxed_in": "r²SCAN", "relaxed_by": "our DFT code", "cell": {"a": 4.986, "c": 13.444}, "sites": [["Ga", "12c", 0, 0, 0.1446], ["O", "18e", 0.3036, 0, 0.25]], "starting_structure": "a measured one from the Crystallography Open Database"}, "defect_in_r²SCAN": {"supercell_vectors_Å": [[-4.986, -8.635, 0.0], [-9.971, 0.0, 0.0], [-4.986, -2.878, -8.962]], "the_16_nearest_atoms_from_the_guest_by_charge_Å": {"+6": [["O", -1.04, 1.11, 0.19], ["O", -0.85, -1.26, -0.18], ["O", 0.62, 0.53, -1.36], ["O", 0.63, 1.41, 2.3], ["Ga", -0.11, 2.75, 0.95], ["Ga", -0.11, -0.18, 2.92], ["O", 0.86, -1.65, 2.29], ["Ga", 2.46, 1.37, -0.9], ["O", -1.86, -0.36, 2.27], ["Ga", -0.24, -0.3, -2.95], ["O", -1.96, -0.07, -2.26], ["O", 0.6, -1.87, -2.31], ["Ga", -2.73, 1.22, -0.89], ["Ga", 2.4, -1.77, 1.02], ["O", 1.56, 2.77, -0.01], ["Ga", -0.12, -3.08, -0.93]], "+5": [["O", -0.89, 1.22, 0.22], ["O", -0.84, -1.27, 0.17], ["O", 0.71, -1.56, -2.1], ["O", 0.92, 1.46, -2.1], ["Ga", -0.07, 0.0, -2.78], ["O", -1.82, 0.13, -2.12], ["O", 0.7, 1.56, 2.41], ["O", 0.93, -1.46, 2.4], ["Ga", -0.02, -2.92, -0.77], ["Ga", -0.07, -0.01, 3.05], ["O", -1.83, -0.14, 2.44], ["Ga", 2.5, 1.59, -0.84], ["Ga", -0.02, 2.89, 1.09], ["Ga", -2.65, 1.41, -0.77], ["Ga", 2.48, -1.59, 1.15], ["Ga", -2.64, -1.41, 1.09]], "+4": [["O", -0.96, 1.27, 0.2], ["O", -0.9, -1.33, 0.13], ["Ga", -0.07, 0.03, -2.33], ["O", 0.95, 1.55, -2.19], ["O", 0.67, -1.65, -2.21], ["Ga", -0.08, -0.03, 2.9], ["O", -1.9, 0.14, -2.19], ["O", 0.89, -1.51, 2.37], ["O", 0.67, 1.58, 2.41], ["Ga", -0.08, -2.93, -0.8], ["O", -1.86, -0.13, 2.4], ["Ga", -0.08, 2.87, 1.05], ["Ga", 2.5, 1.61, -0.87], ["Ga", 2.44, -1.59, 1.1], ["Ga", -2.68, 1.42, -0.79], ["Ga", -2.64, -1.42, 1.02]], "0": [["Ga", 1.04, -1.64, 0.93], ["Ga", 1.04, 1.64, -0.93], ["Ga", -1.65, -0.03, 1.51], ["Ga", -1.65, 0.03, -1.51], ["O", -2.4, 1.33, -0.01], ["O", -2.4, -1.33, 0.0], ["O", -0.62, -1.48, 2.31], ["O", -0.62, 1.48, -2.31], ["O", 1.71, 0.17, -2.31], ["O", 1.71, -0.17, 2.31], ["O", -0.87, 1.58, 2.29], ["O", -0.87, -1.58, -2.29], ["O", 2.71, 1.34, -0.03], ["O", 2.71, -1.35, 0.03], ["O", 0.14, 3.07, -0.02], ["O", 0.14, -3.08, 0.02]]}}}, "notes": {"on all the methods": ["Charges from +6 to −2 were calculated, in a supercell of 80 atoms whose images lie 10.0 Å apart. There, at one mean-value k-point, away from Γ, VASP relaxed 118 defect structures with PBEsol, and then, with r²SCAN, the best at each charge that the defect held. A relaxation stops, often at its first step in the second functional, once it is predicted to gain under 4 meV more in the first or 8 meV in the second (16 after its first step), and that gain is counted. One that runs out of steps may have up to 50 meV left. The size correction (after Kumagai and Oba) uses a static permittivity of 12.3 to 18.1 by axis. Of the structures in PBEsol, 48 began from random distortions, at charges of +6, +4, +3, +2, +1 and 0. Where PBEsol left other forms near the best there, the lowest few were relaxed in r²SCAN too. Last, 14 in PBEsol began from the best structure of a nearby charge, which led to a lower state at a charge of +4. That stage, with its finds carried to nearby charges, lowered the first supercell's own state by 1.21 eV at +6, 2.51 eV at +5 and 1.20 eV at +4.", "No charge more positive than +6 was calculated, though it may reach one, so a level may be missing, and the formation energy too high.", "An electron that might trap itself beside it wasn't sought.", "Only the nearest neighbours are listed, so longer bonds may be left out.", "Every value leaves out spin–orbit coupling, which in r²SCAN hardly changes the host's gap.", "The host was relaxed with its symmetry kept. On a coarser k-mesh that both codes took, VASP's gap with the supercell's PAW files differs from our DFT code's in HSE06 by −0.019 eV (−0.4%), and in DD-RSH-CAM by −0.041 eV (−0.7%). The conduction-band bottom is set by our DFT code's gap, so depths below it from VASP's cells would change by as much against VASP's own.", "DD-RSH-CAM's share of exact exchange comes from the electronic permittivity in r²SCAN, and wasn't made self-consistent. Fitted to the screening in the random-phase approximation on r²SCAN's bands, its inverse range is 1.53 Å⁻¹.", "The search can still miss a lower structure. In 91 settled defects of a random sample, twelve further random starting structures at each charge that they held lowered the least energy at some Fermi level by over 0.1 eV in 11, in r²SCAN's first supercell. The median of those falls was 0.4 eV (17% of the gap), and the largest 1.9 eV. Counting unstable charges too, 27 of 424 states fell by over 0.1 eV. This record's values include no such further random structures.", "To scale any error here, 0.1 eV is 2.2% of this crystal's gap in HSE06. The tests and other runs of ours that the methods' notes cite mostly used earlier builds of the programs."], "on r²SCAN": ["Aligned by the mean electrostatic potential, HSE06's valence-band top lies 0.80 eV below r²SCAN's, and its conduction-band bottom 0.29 eV above r²SCAN's, whose gap is 3.54 eV with the supercell's settings. Unless it is said below, a deep level stays put while those edges move, so its depth changes by that edge's shift.", "With r²SCAN, VASP also relaxed the states that are stable or nearly so in a larger supercell, of 190 atoms whose images lie 13.3 Å apart, and corrected them likewise. That changed their energies by +0.05 eV at +6, +0.02 eV at +5, −0.06 eV at +4, +0.05 eV at +3, 0.00 eV at +2, −0.03 eV at +1 and −0.07 eV at 0. The results include those changes, while the structures and the relaxation that follows a capture are the first cell's. Any other charge takes the change of the nearest one that was repeated. Counting from the valence-band top, the first cell alone gave (+6/+5) at 1.12 eV; (+5/+4) at 1.59 eV; (+4/0) at 1.86 eV.", "The level (+4/0) takes more than one electron at once (negative U), and there the charge +3 lies 1.31 eV higher, +2 lies 0.28 eV higher and +1 lies 0.42 eV higher.", "At a charge of 0, it has 4 Ga at 2.15 to 2.24 Å, where O had 4 Ga at 1.93 to 2.07 Å. At a charge of +4, it has 2 O at 1.61 Å, where O had 4 Ga at 1.93 to 2.07 Å (of which 4 Ga are now 2.33 to 3.11 Å away), and lies 1.4 Å off the site, and one Ga atom has moved 1.4 Å away from the defect's site. At a charge of +5, with one unpaired electron and 50% of the atoms' spin on one S, it has 2 O at 1.53 Å, where O had 4 Ga at 1.93 to 2.07 Å (of which 4 Ga are now 2.78 to 3.17 Å away), and lies 1.5 Å off the site, and 2 Ga atoms have moved 1.5 Å away from the defect's site. At a charge of +6, it has 3 O at 1.53 to 1.59 Å, where O had 4 Ga at 1.93 to 2.07 Å (of which 4 Ga are now 2.93 to 3.16 Å away), and lies 1.4 Å off the site, and 2 Ga atoms have moved 1.5 to 1.6 Å away from the defect's site.", "At a charge of +2 it or the atoms near it can rearrange, but the best such structure that was found misses being stable by 0.28 eV where it comes nearest: it has 1 O at 1.68 Å, where O had 4 Ga at 1.93 to 2.07 Å (of which 4 Ga are now 2.17 to 3.00 Å away), and lies 0.8 Å off the site.", "Of that relaxation, 0.12 eV is the correction for the cell's size, mostly for the ions' polarisation beyond it. The motion and its forces are only those within the cell. By the forces that set off that motion, the phonons' mean energy is 72 meV. That makes the band 0.69 eV wide at half its height in the cold, and 0.73 eV at 300 K. The two states' parabolas cross 0.80 eV up, which is the classical barrier to capture without light. Any error in HSE06's gap passes into these energies. Stiff modes rule the phonons' mean energy, and far softer ones the atoms' motion, so that Huang–Rhys factor can't be trusted. In our tests of an earlier version of this method in GaN, emission peaks were 0.15 to 0.9 eV too low, or 4 to 26% of its gap.", "At a charge of +6 the correction for the cell's size is 4.8 eV. It takes the charge as a point, and hasn't been tested here at so high a charge, so what rests on that state is less sure than usual.", "With the Fermi level at the valence-band top, the formation energy is −1.68 eV at a charge of +3. By these runs that charge is never stable.", "O₂ is taken as no richer than at 1000 K and 1 bar, and all else is at 0 K. With the Fermi level less than 1.27 eV above the valence-band top its energy is below zero, so it would form until it had pushed the Fermi level back.", "The size correction reaches 4.8 eV in the first supercell, so the energy at a charge of +6, +5 and +4 is less sure. HSE06 often makes so wide a gap too narrow, by a few tenths of an eV or, in the widest, by over 2 eV, so levels may lie further from one edge or both than is given, and one just inside the true gap may be missed. The edges' error also passes into the formation energies of charged states, and of those with a shallow or localised carrier.", "The chemical potentials rest on energies at 0 K in r²SCAN, by our DFT code, of the elements, the host and any competing phases, each relaxed within its symmetry and searched for lower magnetic states in small cells. Those phases were picked from lists of known and predicted crystals by earlier calculations and learned potentials' estimates, so one may have been missed. Unmeasured cells that seem to be only the host with a little of the guest weren't counted.", "The formation energy depends only on the difference between the two chemical potentials, and other pairs may give the same."], "on HSE06": ["Our DFT code then relaxed the perfect cell and seven of the defect's structures in HSE06, on the same lattice. The perfect cell's atoms hardly moved. The valence-band top and the gap of 4.64 eV are HSE06's by our DFT code for the crystal's own cell, whose atoms were relaxed likewise, but on a k-mesh and with its symmetry kept. That hardly changed the gap.", "At each structure's end our DFT code searched for a lower electronic state, with the net spin free. The atoms were held in that search, so it can miss a state that is lower only once they have moved. For the states that count it found none more than 0.03 eV lower.", "With r²SCAN, VASP also relaxed the states that are stable or nearly so in a larger supercell, of 190 atoms whose images lie 13.3 Å apart, and corrected them likewise. That changed their energies by +0.05 eV at +6, +0.02 eV at +5, −0.06 eV at +4, +0.05 eV at +3, 0.00 eV at +2, −0.03 eV at +1 and −0.07 eV at 0. HSE06 wasn't run in that cell, and its energies at those charges are given the same changes. Any other charge takes the change of the nearest one that was repeated.", "It takes more than one electron at once (negative U), and there the charge +3 lies 1.52 eV higher, +2 lies 0.23 eV higher and +1 lies 0.67 eV higher. No negative state was found to be stable in the gap.", "Counting from the valence-band top, the study from r²SCAN's energies, in the same gap, has (+6/+5) at 1.10 eV; (+5/+4) at 1.51 eV; (+4/0) at 1.86 eV.", "At a charge of 0, it has 4 Ga at 2.16 to 2.26 Å, where O had 4 Ga at 1.93 to 2.07 Å. At a charge of +4, it has 2 O at 1.59 Å, where O had 4 Ga at 1.93 to 2.07 Å (of which 4 Ga are now 2.33 to 3.15 Å away), and lies 1.4 Å off the site, and one Ga atom has moved 1.4 Å away from the defect's site. At a charge of +5, with one unpaired electron and 51% of the atoms' spin on one S, it has 2 O at 1.52 Å, where O had 4 Ga at 1.93 to 2.07 Å (of which 4 Ga are now 2.80 to 3.20 Å away), and lies 1.5 Å off the site, and 2 Ga atoms have moved 1.5 Å away from the defect's site. At a charge of +6, it has 3 O at 1.53 to 1.57 Å, where O had 4 Ga at 1.93 to 2.07 Å (of which 4 Ga are now 2.94 to 3.19 Å away), and lies 1.4 Å off the site, and 2 Ga atoms have moved 1.5 to 1.6 Å away from the defect's site.", "At a charge of +2 it can rearrange, but the best such structure that was found misses being stable by 0.23 eV where it comes nearest: it has 1 O at 1.66 Å, where O had 4 Ga at 1.93 to 2.07 Å (of which 4 Ga are now 2.17 to 3.04 Å away), and lies 0.9 Å off the site.", "The defect's own relaxation in HSE06 gained 0.05 eV at +6, 0.04 eV at +5, 0.05 eV at +4, 0.07 eV at +3, 0.04 eV at +2, 0.03 eV at +1 and 0.03 eV at 0.", "At a charge of +5 the defect can capture an electron from the conduction-band bottom, which frees 3.20 eV. The atoms then move, by 4.9 amu^½ Å in mass-weighted distance, and give 1.25 eV to phonons, so the emission peaks at 1.95 eV. Of that relaxation, 0.09 eV is the correction for the cell's size, mostly for the ions' polarisation beyond it. The motion and its forces are only those within the cell. By the forces that set off that motion, the phonons' mean energy is 76 meV. That makes the band 0.72 eV wide at half its height in the cold, and 0.76 eV at 300 K. The two states' parabolas cross 0.76 eV up, which is the classical barrier to capture without light. Any error in HSE06's gap passes into these energies. Stiff modes rule the phonons' mean energy, and far softer ones the atoms' motion, so that Huang–Rhys factor can't be trusted. This hybrid's light, as it's calculated here, wasn't checked against measurement.", "At a charge of +6 the correction for the cell's size is 3.5 eV. It takes the charge as a point, and hasn't been tested here at so high a charge, so what rests on that state is less sure than usual.", "The charge +5 is stable by only 0.02 eV, which is within this method's error, so it may not be stable at all. HSE06 often makes so wide a gap too narrow, by a few tenths of an eV or, in the widest, by over 2 eV, so levels may lie further from one edge or both than is given, and one just inside the true gap may be missed."], "on DD-RSH-CAM": ["Our DFT code then relaxed the perfect cell and seven of the defect's structures in DD-RSH-CAM, on the same lattice. The perfect cell's atoms moved by up to 0.01 Å, which gained 0.00 eV, and the defect's structures were given the same moves beforehand. The valence-band top and the gap of 5.89 eV are DD-RSH-CAM's by our DFT code for the crystal's own cell, whose atoms were relaxed likewise, but on a k-mesh and with its symmetry kept. That hardly changed the gap. DD-RSH-CAM's share of exact exchange falls from 100% at short range to 25% at long range, which is the inverse of the crystal's electronic permittivity, and is half way between at 0.3 Å.", "At each structure's end our DFT code searched for a lower electronic state, with the net spin free. The atoms were held in that search, so it can miss a state that is lower only once they have moved. For the states that count it found none more than 0.03 eV lower.", "With r²SCAN, VASP also relaxed the states that are stable or nearly so in a larger supercell, of 190 atoms whose images lie 13.3 Å apart, and corrected them likewise. That changed their energies by +0.05 eV at +6, +0.02 eV at +5, −0.06 eV at +4, +0.05 eV at +3, 0.00 eV at +2, −0.03 eV at +1 and −0.07 eV at 0. DD-RSH-CAM wasn't run in that cell, and its energies at those charges are given the same changes. Any other charge takes the change of the nearest one that was repeated.", "As the Fermi level rises through the gap, the defect's charge goes from +6 to +4, then 0. (+6/+4) lies 2.33 eV above the valence-band top and 3.56 eV below the conduction-band bottom. It takes more than one electron at once, but there the charge +5 lies 0.07 eV higher, so near that a negative U isn't shown. (+4/0) lies 2.87 eV above the valence-band top and 3.02 eV below the conduction-band bottom. It takes more than one electron at once (negative U), and there the charge +3 lies 1.65 eV higher, +2 lies 0.28 eV higher and +1 lies 0.80 eV higher. No negative state was found to be stable in the gap.", "Counting from the valence-band top, the study from r²SCAN's energies, in HSE06's gap of 4.6 eV, has (+6/+5) at 1.10 eV; (+5/+4) at 1.51 eV; (+4/0) at 1.86 eV.", "At a charge of 0, it has 4 Ga at 2.17 to 2.27 Å, where O had 4 Ga at 1.93 to 2.07 Å. At a charge of +4, it has 2 O at 1.58 Å, where O had 4 Ga at 1.93 to 2.07 Å (of which 4 Ga are now 2.31 to 3.22 Å away), and lies 1.5 Å off the site, and one Ga atom has moved 1.4 Å away from the defect's site. At a charge of +6, it has 3 O at 1.51 to 1.55 Å, where O had 4 Ga at 1.93 to 2.07 Å (of which 4 Ga are now 2.94 to 3.23 Å away), and lies 1.4 Å off the site, and 2 Ga atoms have moved 1.5 to 1.6 Å away from the defect's site.", "At a charge of +2 it can rearrange, but the best such structure that was found misses being stable by 0.28 eV where it comes nearest: it has 1 O at 1.64 Å, where O had 4 Ga at 1.93 to 2.07 Å (of which 4 Ga are now 2.18 to 3.05 Å away), and lies 0.9 Å off the site.", "The defect's own relaxation in DD-RSH-CAM gained 0.15 eV at +6, 0.13 eV at +5, 0.15 eV at +4, 0.14 eV at +3, 0.10 eV at +2, 0.07 eV at +1 and 0.05 eV at 0.", "The following capture's numbers are only for information, and aren't settled, since one of its two states isn't counted as stable. At a charge of +6 the defect can capture an electron from the conduction-band bottom, which frees 3.49 eV. Its luminescence isn't settled, since a carrier has a wide orbital, which in so small a cell gains too much by exchange with itself, so these numbers are only for information. Of that relaxation, 0.11 eV is the correction for the cell's size, mostly for the ions' polarisation beyond it. The motion and its forces are only those within the cell. By the forces that set off that motion, the phonons' mean energy is 12 meV, and so the Huang–Rhys factor is 226. That makes the band 0.43 eV wide at half its height in the cold, and 0.89 eV at 300 K. The two states' parabolas cross 0.05 eV up, which is the classical barrier to capture without light. Any error in DD-RSH-CAM's gap passes into these energies. This capture is at the level (+6/+5), 2.40 eV above the valence-band top and 3.49 eV below the conduction-band bottom. That isn't among the levels above, since the state at a charge of +5 misses being stable by 0.07 eV where it comes nearest. In that state, with one unpaired electron and 52% of the atoms' spin on one S, it has 2 O at 1.51 Å, where O had 4 Ga at 1.93 to 2.07 Å (of which 4 Ga are now 2.81 to 3.25 Å away), and lies 1.5 Å off the site, and 2 Ga atoms have moved 1.5 Å away from the defect's site.", "At a charge of +6 the correction for the cell's size is 3.6 eV. It takes the charge as a point, and hasn't been tested here at so high a charge, so what rests on that state is less sure than usual.", "In our tests on oxides of Zn, Cd or main-group metals, DD-RSH-CAM's gap was usually wider than the measured one, in nine of them by 0.7 eV on average. So this gap may be too wide, and levels may lie nearer one edge or both than is given."]}, "run_times": ["HSE06 single point, with a search for lower states, in our DFT code, 2 runs (80 atoms): 153 to 212 s each on 8 vCPUs (AMD EPYC, Intel Xeon).", "HSE06 relaxation, with a search for lower states, in our DFT code, 8 runs (80 atoms): 111 to 1,456 s each on 8 vCPUs (AMD EPYC, Intel Xeon).", "HSE06 band edges of the host in our DFT code (10 atoms): 11 s on 16 vCPUs (AMD EPYC).", "HSE06 relaxation of the host's own cell in our DFT code (10 atoms): 19 s on 8 vCPUs (AMD EPYC).", "DD-RSH-CAM single point, with a search for lower states, in our DFT code, 2 runs (80 atoms): 341 to 1,585 s each on 8 vCPUs (AMD EPYC, Intel Xeon).", "DD-RSH-CAM relaxation, with a search for lower states, in our DFT code, 8 runs (80 atoms): 235 to 2,392 s each on 8 vCPUs (AMD EPYC, Intel Xeon).", "DD-RSH-CAM band edges of the host in our DFT code (10 atoms): 16 s on 16 vCPUs (AMD EPYC).", "DD-RSH-CAM relaxation of the host's own cell in our DFT code (10 atoms): 51 s on 8 vCPUs (AMD EPYC).", "DD-RSH-CAM band edges of the host in our DFT code (10 atoms): 34 s on 8 vCPUs (AMD EPYC).", "HSE06 single point of a reference in our DFT code, 2 runs (2 to 32 atoms): 10 to 114 s each on 8 vCPUs (AMD EPYC).", "r²SCAN single point, with a search for lower states, in our DFT code, 5 runs (80 atoms): 33 to 98 s each on 8 vCPUs (AMD EPYC).", "r²SCAN single point of a reference in our DFT code, 2 runs (2 to 32 atoms): 9 to 12 s each on 8 vCPUs (AMD EPYC).", "G₀W₀ of the host in our DFT code (10 atoms): 5 s on 16 vCPUs (AMD EPYC).", "G₀W₀ of a doped supercell in our DFT code, 4 runs (80 atoms): 125 to 146 s each on 16 vCPUs (Intel Xeon)."]}